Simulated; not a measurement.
{"formula": "GdPtSn", "space_group": "P-62m", "property": "electric field gradients and quadrupole couplings", "method": {"name": "r²SCAN", "program": "dft", "known_error": "These runs use the DFT code's usual PAW data, as the ground state did."}, "notes": ["The gradients are for atoms at rest. Vzz is the tensor's principal value of largest size. A coupling is the size of eQVzz/h, for the isotope's tabulated quadrupole moment Q (Stone, IAEA, INDC(NDS)-0833, 2021). A site's number counts its element's sites in the structure's order.", "Spin–orbit coupling is left out, which can move the gradients at and beside Gd, Pt and Sn. In our tests it moved some heavy elements' by next to nothing, and Bi's in Bi₂Se₃ by over half.", "The gradient at Gd is less sure than the known error says: in our tests on three metals, Gd's was 0.4 to 1.6 times the measured one.", "The gradients are those of the magnetic state, whose order, uneven filling of the orbitals or slight distortion can give a site a gradient or an asymmetry that the structure's symmetry forbids. Where it makes a site's atoms differ, the largest is given. An NQR line leaves out the hyperfine field of that order, which would split it.", "The remaining notes are on the crystal's structure and ground state.", "r²SCAN can choose the wrong magnetic order in a metal."], "caution": "Some of these results are doubtful; see the notes after them.", "values": {"sites": {"Gd": {"Vzz_1e21_V_per_m2": 6.32, "asymmetry": 0.36, "isotope": "155Gd", "quadrupole_coupling_size_MHz": 194, "highest_NQR_line_MHz": 99.1}, "Pt1": {"Vzz_1e21_V_per_m2": 4.35, "asymmetry": 0.0, "Vzz_axis": "along c"}, "Pt2": {"Vzz_1e21_V_per_m2": 32.4, "asymmetry": 0.0, "Vzz_axis": "along c"}, "Sn": {"Vzz_1e21_V_per_m2": 8.07, "asymmetry": 0.48}}}, "structure": {"cell": {"a": 7.51, "c": 4.057}, "sites": [["Gd", "3f", 0.4072, 0, 0], ["Pt", "1a", 0, 0, 0], ["Pt", "2d", "1/3", "2/3", 0.5], ["Sn", "3g", 0.7431, 0, 0.5]], "relaxed_in": "r²SCAN", "starting_structure": "a calculated one from the Materials Project"}, "ground_state": {"method": "r²SCAN", "program": "dft", "energy_above_hull_meV_per_atom": 0, "magnetic_order": "ferromagnetic", "kind_of_order_is_decided_in_this_method": false}, "notes_on_the_results": {"notes": ["By Löwdin's projections in the DFT code, Pt1's d orbitals hold 8.96 electrons, and dxy + dx²−y² − (dxz + dyz)/2 − dz² is +0.08, with z along the axis of Vzz; Pt2's d orbitals hold 9.03 electrons, and dxy + dx²−y² − (dxz + dyz)/2 − dz² is 0.00, with z along the axis of Vzz. These counts move charge from anions to cations, so they compare only between sites with like neighbours, and to about 0.03 electron. A positive imbalance makes Vzz more positive, but uneven p orbitals, which aren't counted, often outweigh it.", "The gradient at Pt1 and Pt2 is what is left of large parts that cancel.", "At Gd and Sn, a coarser mesh of k-points may change the gradient by up to a quarter, or by 0.04 × 10²¹ V/m² where it is small.", "We haven't compared a gradient at Pt1 and Pt2 with measurement, so the known error doesn't cover it.", "The remaining notes are on the crystal's structure and ground state.", "The magnetic order is undecided, since the lowest states are too close to rank with confidence."]}, "run_times": {"this_property": ["r²SCAN single point with electric field gradients (9 atoms, 2,420 k-points, spin-polarised): 1.8 min on 16 vCPUs (Intel Xeon).", "r²SCAN single point with electric field gradients on a coarser k-mesh as a check (9 atoms, 1,296 k-points, spin-polarised): 6.2 min on 4 vCPUs (Intel Xeon).", "r²SCAN single point (9 atoms, 576 k-points, spin-polarised): 4.6 min on 4 vCPUs (AMD EPYC).", "Together these used 72 vCPU-minutes."]}}